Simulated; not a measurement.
{"formula": "Ba3As2P4O16", "space_group": "C2/c", "property": "point defect", "of": {"defect": "Tm on Ba's site", "site": ["Ba", "4e", 0, 0.0321, 0.25]}, "method": {"name": "r²SCAN supercell at one k-point, searched from several starting structures in PBEsol, corrected for its size, and set against HSE06's band edges, with the 4f electrons of Tm held in the core, as many as Tm³⁺ has", "program": "VASP 6.6.1, with our DFT code for the band edges and the permittivity, and pydefect 0.10.1 for the correction", "known_error": "This sort of defect wasn't checked systematically, but donors' levels deeper than 0.1 eV were 0.4 eV from measured ones on average, and anion vacancies' 0.6 eV; any level at which the 4f shell of Tm gains or loses an electron is missing, and so is any charge that needs one; formation energies were 0.5 eV off for Schottky and Frenkel pairs, nearly all in halides, and a like calculation of neutral oxygen vacancies was 0.8 eV off."}, "notes": ["The remaining notes are on the crystal's structure and ground state.", "The gap in r²SCAN is typically 20 to 30% too narrow, by our tests."], "caution": "Some of these results are doubtful; see the notes after them.", "values": {"host_band_gap_eV": 6.17, "stable_charges": null, "transition_levels": [{"charges": "+1/-1", "above_valence_band_eV": null, "below_conduction_band_eV": null}, {"charges": "-1/-2", "above_valence_band_eV": null, "below_conduction_band_eV": null}, {"charges": "-2/-3", "above_valence_band_eV": 4.1, "below_conduction_band_eV": 2.06}], "formation_energy_with_fermi_level_at_valence_band_top_eV": {"+1": -1.87, "0": 2.22, "-1": null, "-2": 9.99, "-3": 14.1}, "formation_energy_with_fermi_level_in_mid_gap_eV": 1.21, "growth_for_these_energies": {"favours_the_defect": "most", "chemical_potentials_from_elements_at_0_K_eV": {"Tm": -8.85, "Ba": -6.44}, "in_equilibrium_with": ["elemental As", "solid AsPO₄ from the Materials Project", "solid TmPO₄ from the Materials Project"]}, "unpaired_electrons_outside_4f_shells": {"+1": 0, "-1": 0, "-2": 1, "-3": 0}}, "structure": {"cell": {"a": 20.761, "b": 8.51, "c": 8.934, "beta": 107.73}, "sites": [["Ba", "4e", 0, 0.0321, 0.25], ["Ba", "8f", 0.2125, 0.0695, 0.7742], ["As", "8f", 0.0946, 0.4818, 0.6779], ["P", "8f", 0.1185, 0.2011, 0.0099], ["P", "8f", 0.1413, 0.3057, 0.4436], ["O", "8f", 0.0657, 0.2972, 0.3834], ["O", "8f", 0.0838, 0.07, 0.072], ["O", "8f", 0.0844, 0.3641, 0.0389], ["O", "8f", 0.1027, 0.1924, 0.8319], ["O", "8f", 0.163, 0.381, 0.6169], ["O", "8f", 0.1647, 0.4337, 0.339], ["O", "8f", 0.1823, 0.1588, 0.4561], ["O", "8f", 0.1945, 0.2054, 0.0928]], "relaxed_in": "r²SCAN", "starting_structure": "a guess, made by putting other elements into another crystal's structure, and relaxing or resizing it with learned potentials"}, "ground_state": {"method": "r²SCAN", "program": "our DFT code", "energy_above_hull_meV_per_atom": 0, "magnetic_order": "none"}, "notes_on_the_results": {"notes": ["Charges from +1 to −3 were calculated, in a supercell of 100 atoms whose images lie 11.2 Å apart. There, at one mean-value k-point, away from Γ, VASP relaxed 22 defect structures with PBEsol, and then, with r²SCAN, the best at each charge that the defect held. A relaxation stops, often at its first step in the second functional, once it is predicted to gain under 4 meV more in the first or 8 meV in the second, and that gain is counted. One that runs out of steps may have up to 50 meV left. The size correction (after Kumagai and Oba) uses a static permittivity of 7.0 to 10.0 by axis. Of two sites it is on the one that is lowest at a charge of +1, by 0.47 eV in PBEsol. Its other charges were started only there, and on another site its levels may differ.", "Aligned by the mean electrostatic potential, HSE06's valence-band top lies 0.79 eV below r²SCAN's, and its conduction-band bottom 0.40 eV above r²SCAN's, whose gap is 4.98 eV with the supercell's settings. Unless it is said below, a deep level stays put while those edges move, so its depth changes by that edge's shift.", "At a charge of +1, it has 7 O at 2.28 to 2.50 Å, where Ba had 8 O at 2.71 to 3.00 Å (of which 1 O is now 3.82 Å away), and lies 0.3 Å off the site, and one O atom has moved 0.8 Å towards the defect's site. At a charge of −2, with one unpaired electron and 74% of the atoms' spin on one As, it has 7 O at 2.22 to 2.46 Å, where Ba had 8 O at 2.71 to 3.00 Å (of which 1 O is now 3.99 Å away), and lies 0.4 Å off the site, and one As atom has moved 1.4 Å off its site. At a charge of −3, it has 7 O at 2.19 to 2.48 Å, where Ba had 8 O at 2.71 to 3.00 Å (of which 1 O is now 3.84 Å away), and lies 0.4 Å off the site, and one As atom has moved 1.5 Å off its site.", "At a charge of −1 it or the atoms near it can rearrange, but the best such structure that was found misses being stable by 0.11 eV where it comes nearest: it has 6 O at 2.21 to 2.27 Å, where Ba had 8 O at 2.71 to 3.00 Å (of which 2 O are now 3.41 to 3.52 Å away), and 2 As atoms have moved 0.8 Å off their sites.", "The following capture's numbers are only for information, and aren't settled, since the energy of one of its two charges isn't. At a charge of −2 the defect can capture a hole from the valence-band top, which frees 3.84 eV. The atoms then move, by 18.8 amu^½ Å in mass-weighted distance, and give 1.67 eV to phonons, so the emission peaks at 2.17 eV. Of that relaxation, 0.31 eV is the correction for the cell's size, mostly for the ions' polarisation beyond it. The motion and its forces are only those within the cell. By the forces that set off that motion, the phonons' mean energy is 45 meV, and so the Huang–Rhys factor is 37. That makes the band 0.64 eV wide at half its height in the cold, and 0.77 eV at 300 K. The two states' parabolas cross 0.70 eV up, which is the classical barrier to capture without light. Any error in HSE06's gap passes into these energies. This capture is at the level (−1/−2), 3.84 eV above the valence-band top and 2.33 eV below the conduction-band bottom. That isn't among the levels above, since the state at a charge of −1 misses being stable by 0.11 eV where it comes nearest. In that state, it has 6 O at 2.21 to 2.27 Å, where Ba had 8 O at 2.71 to 3.00 Å (of which 2 O are now 3.41 to 3.52 Å away), and 2 As atoms have moved 0.8 Å off their sites.", "At a charge of −1 and −3 at least one starting structure didn't settle, or rearranged the whole cell, and is left out. The 4f electrons of Tm are held in the core, so any band edge, level or trapping that they would bring is left out.", "The closed shell at a charge of −1 came out unstable beside a stable open one, from whose structure it wasn't started. So a lower form or spin of it may have been missed, and its energy and levels aren't settled.", "These numbers aren't settled, and are only for information. The charges that came out stable are +1, −2 and −3. With the Fermi level at the valence-band top, the formation energy came out at 6.15 eV at a charge of −1. Counted from the valence-band top, the runs put the level (+1/−2) at 3.95 eV.", "O₂ is taken as no richer than at 1000 K and 1 bar, and all else is at 0 K. With the Fermi level less than 1.87 eV above the valence-band top, or less than 1.47 eV below the conduction-band bottom, its energy is below zero, so it would form until it had pushed the Fermi level back.", "By this method, the last electron at a charge of −3 is bound hardly more deeply, if at all, than one that traps itself in the perfect crystal, which gains 2.13 eV with its self-interaction avoided. So it may belong or pass to the host, and that charge may not be stable. Only the nearest neighbours are listed, so longer bonds may be left out. HSE06 often makes so wide a gap too narrow, by a few tenths of an eV or, in the widest, by over 2 eV, so levels may lie further from one edge or both than is given, and one just inside the true gap may be missed. The edges' error also passes into the formation energies of charged states, and of those with a shallow or localised carrier."]}, "run_times": {"this_property": ["Our DFT code, r²SCAN single point (50 atoms, 15 k-points): 16 s on 16 vCPUs (Intel Xeon).", "Our DFT code, HSE06 single point with band energies (50 atoms, 9 k-points, bands at 3 k-points): 8.6 min on 16 vCPUs (Intel Xeon).", "Our DFT code, r²SCAN single point with band energies (50 atoms, 36 k-points, bands at 4 k-points): 11 s on 16 vCPUs (AMD EPYC).", "Our DFT code, r²SCAN DFPT Γ-point phonons, permittivity and Born charges with their ground state (50 atoms, 15 k-points, further k-points of its own for the field's response): 4.7 min on 16 vCPUs (Intel Xeon).", "pydefect, finite-size charge corrections, 24 runs: 2 to 4 s each on 4 vCPUs (AMD EPYC), summing to 60 s.", "Its runs, timed or not, include those on the perfect crystal, and any on an element, but not those behind its hull of competing phases."]}}